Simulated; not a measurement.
{"material": "amorphous SiO₂/largely crystalline HfO₂ with an oxide layer of 75% Dy and 25% Al", "family": "dipole layers between amorphous silica and largely crystalline hafnia", "design": {"dopant": "Dy", "codopant": "Al", "share": 25}, "added_cations_1e14_per_cm2": {"Al": 1.81, "Dy": 5.44}, "method": "Learned potentials made this structure. NEP89 quenched the two films, and PET-MAD relaxed them, and then, with every mass set to 25 u, melted the middle of the stack at 5000 K, held it at 3200 K for 4.5 ps, cooled it to 1400 K in 9 ps and then to 100 K, and relaxed it. r²SCAN in our DFT code at 500 eV (PAW, Γ point, dipole correction) then relaxed it for up to 12 steps, towards 0.12 eV/Å. Atoms tagged 0 stayed where the potentials put them, and those tagged 2 moved as one body. The undoped stacks' and crystalline oxides' values were calculated beforehand in our DFT code, with the same PAW files. A threshold shift is the vacuum step of a blank, which is the same stack with a layer of HfO₂, less this stack's. The learned potential is poor for open 4f shells, so it melted Y in place of Dy, and only the DFT relaxation tells the two apart. There Dy is trivalent, with its 4f electrons held in the core, so their levels are left out of the gap.", "check_against_measurements": "This method missed its check: for six elements, differences between mean shifts were 0.32 V off, where 0.25 was allowed and predicting no change gives 0.44. That supports a large change's direction, and not its size. The other quantities are unchecked. Measured with Al alone, in other stacks: +40 mV for each 10¹⁴/cm² (Suarez-Segovia et al., IEEE Electron Device Letters), and +0.12 V for 0.56 nm of its oxide (Zheng et al., IEEE Transactions on Electron Devices, 2022). Measured with Dy alone, in other stacks: about −0.25 V from a 1 nm cap, of which an unknown share reached the interface (Van Elshocht et al., Journal of Vacuum Science and Technology B 27, 209, 2009).", "limits": "There is no silicon channel, gate metal or fixed charge, and the layer was put at the interface by hand. The potentials have no explicit long-range electrostatics. PET-MAD's energies favour large dipoles more than r²SCAN's do, so it probably exaggerates differences between layers. The slab's free faces can set its gap. The melt's height is fixed by an assumed volume for each oxide, which the added thickness mostly repeats.", "note": "This is one small glass. Its step scatters from glass to glass by 0.6 to 1.2 V, depending on the layer, so only the mean of many is a prediction. A state's shares are as our DFT code divides it among the atoms, and another division would give other shares.", "caution": "Some of these results are doubtful; see the notes after them.", "zero_of_the_shifts": "The blank only adds HfO₂ to HfO₂, which should shift nothing, yet its vacuum step lies 0.26 ± 0.05 V from that of the stack with no layer, for an unknown cause. So the zero of these shifts is unsure by about that much, and those from the blank were mostly more negative than the measured ones.", "threshold_shift_of_all_cells_V": {"mean": -0.287, "standard_error": 0.082, "cells": 128, "mean_from_the_stack_with_no_layer": -0.023}, "r2SCAN": {"vacuum_step_hafnia_less_silica_eV": -1.815, "slab_gap_eV": 4.139, "highest_filled_state_shares": {"Si": 0.03, "O": 0.95, "Hf": 0.02, "Dy": 0.01, "Al": 0.0}, "lowest_empty_state_shares": {"Si": 0.0, "O": 0.39, "Hf": 0.6, "Dy": 0.0, "Al": 0.0}, "threshold_shift_V": -0.206, "largest_force_left_eV_per_angstrom": 0.082, "dopants": {"Al": {"effective_coordination_number": 4.38, "oxygen_bond_angstrom": 1.819, "share_of_its_oxygens_on_Si": 0.11, "share_of_its_oxygens_on_Hf": 0.67}, "Dy": {"effective_coordination_number": 5.54, "oxygen_bond_angstrom": 2.285, "share_of_its_oxygens_on_Si": 0.33, "share_of_its_oxygens_on_Hf": 0.59}}, "Si_O_Si_bridges": 45, "oxygens_on_one_Si": 6, "O_O_bonds": 0}, "structure_from_the_learned_potentials": {"cell_angstrom": [10.5, 10.5, 29.0], "elements": "Si O O Si O O Si O O O O O O O O O O O Si Si O Si O O O O Si Si O O Si O O Si Si O Si O Si Si O O O O Si Si O O O O O O O Si Si O O O Si Si Si O O Si O O O Si O O O Si O Hf Hf O Hf O O O Hf O O Hf O O O O O O Hf Hf Hf O O O O Hf O Hf Hf O O Hf Hf O O Hf O Hf Hf O Hf O Hf O Hf O O O O O Hf O O Hf O O O Hf O O O O O O O O O O O Hf O Hf O O O O Dy O O Dy O Al O Dy Al O O Dy O Dy Dy O", "tags": "11011001011100100110111101100100010001010000011110010010001101101000101011122212211221222112121122221112122112222112111122112212112121122122111211111111111111111111", "positions_angstrom": [[5.158, 9.564, 11.09], [3.744, 6.713, 9.805], [6.627, 9.704, 5.459], [9.261, 2.079, 11.867], [8.699, 6.196, 11.929], [6.718, 4.893, 7.653], [4.509, 2.993, 8.366], [5.874, 2.939, 9.228], [7.6, 8.615, 7.751], [9.207, 3.101, 13.08], [5.902, 6.051, 11.476], [6.514, 9.401, 10.226], [5.556, 5.339, 5.316], [1.045, 4.351, 5.976], [4.043, 9.958, 9.995], [8.348, 3.036, 8.316], [1.243, 9.675, 5.59], [7.618, 4.577, 10.246], [2.008, 4.823, 12.131], [0.204, 8.68, 6.366], [4.615, 8.22, 11.813], [6.751, 0.916, 12.927], [2.346, 0.436, 12.707], [0.156, 7.325, 10.37], [4.457, 6.346, 7.435], [7.748, 1.439, 11.748], [4.397, 6.677, 11.303], [7.862, 9.688, 6.536], [9.864, 2.401, 6.279], [1.471, 4.383, 10.639], [4.021, 10.445, 8.476], [7.293, 3.114, 5.868], [2.915, 6.08, 5.342], [0.864, 3.027, 9.955], [3.371, 5.82, 8.498], [4.822, 3.277, 6.786], [7.117, 3.914, 8.896], [10.287, 0.788, 12.193], [1.555, 5.878, 6.232], [7.443, 6.016, 10.927], [3.652, 4.265, 8.915], [3.831, 10.454, 5.355], [1.917, 5.953, 7.813], [3.85, 1.557, 8.565], [6.113, 4.17, 6.314], [1.298, 0.518, 11.494], [7.576, 7.099, 9.751], [0.767, 5.834, 12.684], [5.396, 0.24, 12.218], [1.891, 1.73, 6.208], [5.171, 9.845, 7.494], [1.706, 1.763, 10.518], [8.015, 0.734, 7.024], [0.844, 2.901, 6.713], [10.194, 6.91, 11.922], [9.223, 9.119, 5.858], [2.683, 10.059, 7.64], [0.941, 3.118, 8.326], [0.089, 8.809, 9.626], [7.667, 8.651, 9.372], [2.395, 0.167, 6.153], [3.321, 5.827, 12.146], [10.084, 8.215, 12.812], [8.362, 2.306, 6.845], [1.099, 9.758, 10.464], [4.749, 7.971, 5.436], [0.517, 7.113, 5.975], [4.431, 6.442, 5.821], [9.058, 9.334, 9.83], [0.293, 8.938, 7.973], [9.852, 2.754, 10.512], [5.069, 9.499, 5.895], [2.26, 0.399, 19.389], [6.226, 2.362, 19.513], [8.878, 0.3, 17.768], [3.706, 9.224, 21.865], [4.823, 7.475, 22.154], [6.188, 0.472, 23.626], [10.26, 7.489, 19.987], [3.704, 5.729, 21.865], [4.821, 0.474, 22.151], [0.186, 3.966, 19.971], [8.857, 6.38, 15.968], [7.486, 9.218, 23.254], [3.706, 2.226, 21.863], [8.216, 9.003, 18.804], [8.956, 5.721, 21.866], [6.232, 2.218, 21.668], [8.63, 0.468, 23.676], [0.725, 8.288, 15.403], [9.246, 7.628, 17.614], [2.238, 9.222, 23.258], [0.988, 5.817, 19.561], [3.382, 3.976, 23.678], [0.209, 3.914, 15.749], [5.072, 0.508, 19.963], [8.63, 3.967, 23.675], [4.82, 3.977, 22.151], [8.635, 7.47, 23.682], [7.483, 2.218, 23.252], [1.197, 9.217, 19.622], [7.48, 0.811, 19.14], [2.132, 0.387, 16.241], [2.235, 2.225, 23.254], [3.686, 7.042, 18.283], [0.939, 3.975, 23.627], [8.957, 9.218, 21.865], [6.398, 9.424, 19.505], [5.005, 3.984, 20.066], [10.074, 7.47, 22.157], [10.07, 3.97, 22.152], [0.986, 9.213, 21.674], [7.486, 5.719, 23.254], [10.299, 1.808, 17.854], [1.164, 2.207, 16.289], [3.387, 7.477, 23.684], [0.922, 2.036, 19.545], [5.258, 5.501, 17.808], [10.227, 1.191, 15.253], [6.791, 3.874, 15.811], [6.234, 9.216, 21.67], [6.194, 7.47, 23.628], [3.625, 4.088, 17.365], [2.36, 7.528, 19.754], [6.189, 3.973, 23.626], [2.235, 5.725, 23.257], [7.652, 6.455, 18.251], [0.982, 2.218, 21.67], [7.494, 3.867, 19.376], [6.954, 5.835, 16.372], [6.233, 5.72, 21.669], [8.591, 9.242, 16.297], [0.983, 5.719, 21.672], [2.243, 2.732, 18.103], [2.823, 5.242, 18.924], [3.381, 0.476, 23.676], [8.955, 2.217, 21.862], [2.96, 5.85, 16.512], [0.944, 7.469, 23.633], [0.94, 0.474, 23.627], [10.261, 0.388, 20.053], [6.385, 5.487, 19.571], [5.248, 7.459, 19.804], [10.071, 0.469, 22.152], [7.515, 10.278, 13.819], [2.85, 8.729, 17.537], [6.061, 7.326, 15.578], [3.066, 2.993, 15.705], [3.876, 0.448, 17.727], [7.623, 1.315, 16.434], [5.512, 9.393, 17.755], [9.748, 9.725, 14.222], [2.425, 3.56, 13.021], [6.086, 2.136, 15.959], [0.181, 9.358, 17.834], [3.609, 1.853, 13.773], [1.496, 9.288, 16.561], [0.382, 6.381, 17.705], [6.123, 2.074, 13.907], [8.84, 2.959, 15.103], [4.941, 0.724, 15.688], [0.866, 6.027, 15.554], [6.416, 9.446, 15.664], [5.186, 2.504, 17.656]]}, "structure_after_r2SCAN": {"cell_angstrom": [10.5, 10.5, 29.0], "elements": "Si O O Si O O Si O O O O O O O O O O O Si Si O Si O O O O Si Si O O Si O O Si Si O Si O Si Si O O O O Si Si O O O O O O O Si Si O O O Si Si Si O O Si O O O Si O O O Si O Hf Hf O Hf O O O Hf O O Hf O O O O O O Hf Hf Hf O O O O Hf O Hf Hf O O Hf Hf O O Hf O Hf Hf O Hf O Hf O Hf O O O O O Hf O O Hf O O O Hf O O O O O O O O O O O Hf O Hf O O O O Dy O O Dy O Al O Dy Al O O Dy O Dy Dy O", "tags": "11011001011100100110111101100100010001010000011110010010001101101000101011122212211221222112121122221112122112222112111122112212112121122122111211111111111111111111", "positions_angstrom": [[5.114, 9.572, 11.047], [3.741, 6.699, 9.819], [6.627, 9.704, 5.459], [9.165, 2.197, 11.691], [8.665, 6.205, 11.905], [6.718, 4.893, 7.653], [4.509, 2.993, 8.366], [5.873, 2.942, 9.227], [7.6, 8.615, 7.751], [9.076, 3.154, 12.946], [5.869, 6.028, 11.514], [6.478, 9.448, 10.197], [5.556, 5.339, 5.316], [1.045, 4.351, 5.976], [3.974, 9.903, 9.968], [8.348, 3.036, 8.316], [1.243, 9.675, 5.59], [7.596, 4.594, 10.24], [1.972, 4.854, 12.074], [0.204, 8.68, 6.366], [4.618, 8.23, 11.803], [6.678, 1.141, 12.64], [2.18, 0.411, 12.655], [0.118, 7.309, 10.288], [4.457, 6.346, 7.435], [7.647, 1.63, 11.422], [4.378, 6.677, 11.321], [7.862, 9.688, 6.536], [9.864, 2.401, 6.279], [1.497, 4.482, 10.552], [4.021, 10.445, 8.476], [7.293, 3.114, 5.868], [2.915, 6.08, 5.342], [0.882, 3.108, 9.929], [3.371, 5.82, 8.498], [4.822, 3.277, 6.786], [7.117, 3.914, 8.896], [10.166, 0.878, 11.999], [1.555, 5.878, 6.232], [7.392, 6.022, 10.929], [3.652, 4.265, 8.915], [3.831, 10.454, 5.355], [1.917, 5.953, 7.813], [3.85, 1.557, 8.565], [6.113, 4.17, 6.314], [1.216, 0.559, 11.396], [7.481, 7.121, 9.768], [0.742, 5.905, 12.608], [5.305, 0.338, 12.084], [1.891, 1.73, 6.208], [5.171, 9.845, 7.494], [1.683, 1.814, 10.478], [8.015, 0.734, 7.024], [0.844, 2.901, 6.713], [10.138, 6.945, 11.836], [9.223, 9.119, 5.858], [2.683, 10.059, 7.64], [0.941, 3.118, 8.326], [0.045, 8.81, 9.595], [7.624, 8.662, 9.368], [2.395, 0.167, 6.153], [3.292, 5.844, 12.178], [10.007, 8.277, 12.665], [8.362, 2.306, 6.845], [1.048, 9.784, 10.4], [4.749, 7.971, 5.436], [0.517, 7.113, 5.975], [4.431, 6.442, 5.821], [9.018, 9.326, 9.83], [0.293, 8.938, 7.973], [9.856, 2.922, 10.433], [5.069, 9.499, 5.895], [2.273, 0.76, 18.951], [6.295, 2.712, 19.038], [8.959, 0.638, 17.298], [3.733, 9.577, 21.38], [4.85, 7.829, 21.669], [6.216, 0.826, 23.141], [10.287, 7.847, 19.496], [3.732, 6.083, 21.38], [4.848, 0.828, 21.666], [0.197, 4.33, 19.516], [8.893, 6.644, 15.558], [7.514, 9.572, 22.77], [3.733, 2.58, 21.378], [8.264, 9.357, 18.347], [8.984, 6.075, 21.381], [6.26, 2.572, 21.183], [8.658, 0.822, 23.191], [0.782, 8.622, 15.01], [9.274, 7.94, 17.174], [2.265, 9.576, 22.773], [1.025, 6.163, 19.089], [3.409, 4.33, 23.193], [0.334, 4.239, 15.363], [5.107, 0.863, 19.485], [8.658, 4.32, 23.19], [4.848, 4.331, 21.666], [8.663, 7.824, 23.197], [7.51, 2.571, 22.767], [1.241, 9.562, 19.129], [7.522, 1.144, 18.68], [2.266, 0.752, 15.698], [2.263, 2.578, 22.768], [3.709, 7.413, 17.838], [0.967, 4.328, 23.142], [8.985, 9.572, 21.38], [6.46, 9.784, 19.053], [5.037, 4.326, 19.57], [10.102, 7.824, 21.672], [10.098, 4.323, 21.667], [1.014, 9.567, 21.189], [7.513, 6.073, 22.77], [10.276, 2.265, 17.44], [1.236, 2.56, 15.909], [3.414, 7.83, 23.199], [0.925, 2.401, 19.095], [5.295, 5.862, 17.342], [10.208, 1.406, 15.089], [6.805, 4.176, 15.411], [6.261, 9.57, 21.185], [6.221, 7.824, 23.143], [3.694, 4.432, 16.972], [2.388, 7.866, 19.32], [6.217, 4.327, 23.141], [2.262, 6.079, 22.772], [7.652, 6.829, 17.79], [1.01, 2.572, 21.185], [7.534, 4.228, 18.876], [6.971, 6.153, 15.902], [6.261, 6.074, 21.184], [8.594, 9.515, 15.872], [1.011, 6.072, 21.187], [2.28, 3.069, 17.702], [2.861, 5.598, 18.492], [3.409, 0.83, 23.191], [8.982, 2.571, 21.377], [3.008, 6.219, 16.1], [0.971, 7.823, 23.148], [0.967, 0.828, 23.142], [10.277, 0.734, 19.567], [6.411, 5.842, 19.096], [5.262, 7.78, 19.375], [10.099, 0.822, 21.667], [7.509, 10.544, 13.505], [2.822, 9.135, 17.172], [6.082, 7.618, 15.079], [3.192, 3.294, 15.377], [3.922, 0.786, 17.361], [7.611, 1.633, 16.036], [5.485, 9.64, 17.361], [9.738, 9.977, 13.897], [2.267, 3.529, 12.904], [6.076, 2.441, 15.515], [0.22, 9.765, 17.347], [3.559, 1.816, 13.639], [1.549, 9.689, 16.093], [0.433, 6.731, 17.253], [6.014, 2.318, 13.555], [8.889, 3.287, 14.98], [4.969, 0.963, 15.345], [0.958, 6.379, 15.119], [6.427, 9.71, 15.305], [5.231, 2.823, 17.226]]}, "notes_on_the_results": {"known_limit": "Where our DFT code holds a lanthanide's 4f shell in the core, it uses pslibrary's PAW files with an added f projector. That projector was set by agreement with VASP, so a repeat in VASP isn't wholly independent. "}, "run_times": ["melt and quench of 2 cells with the learned potential PET-MAD, 64 runs (164 atoms): 2,226 to 5,604 s each on 4 vCPUs (AMD EPYC, Intel Xeon).", "r²SCAN relaxation in our DFT code, 128 runs (164 atoms): 126 to 999 s each on 16 vCPUs (AMD EPYC, Intel Xeon).", "HSE06 single point in our DFT code, 4 runs (164 atoms): 630 to 1,630 s each on 16 vCPUs (AMD EPYC, Intel Xeon)."]}